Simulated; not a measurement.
{"formula": "NiAsF", "space_group": "P2/m", "property": "relaxed structure and formation energy", "method": {"name": "r²SCAN", "program": "dft", "known_error": "On oxides and halides in our tests, it missed measured formation enthalpies by 0.07 eV per atom and volumes by 1% on average. Its competing phases and elements may have used any of our builds. Put on one zero, their energies agreed within 0.13 meV per atom in nine of ten, but about one magnetic run in fifty ended in another state."}, "notes": ["The hull is built from a list of measured and predicted phases of these elements, in the same method. Most of those were relaxed by a learned potential and then loosely by DFT, which in a few left the potential's cell as it was.", "In our tests the cohesive energies of 22 transition metals missed by 0.4 eV per atom on average, and a compound carries its elements' errors in proportion.", "The states at the Fermi level are averaged over about 0.1 eV.", "A label such as Ni1 counts that element's sites, in the structure's order.", "Our list of phases has no other structure of this formula, so none was compared.", "Without a U, r²SCAN can turn an insulating oxide or halide with moments into a metal.", "r²SCAN can give a metal moments that are too large, or that the real one lacks, and can choose the wrong order."], "structure": {"cell": {"a": 5.098, "b": 2.916, "c": 5.921, "beta": 103.4}, "sites": [["Ni", "1a", 0, 0, 0], ["Ni", "1h", 0.5, 0.5, 0.5], ["As", "2m", 0.2024, 0, 0.6526], ["F", "2n", 0.2468, 0.5, 0.1597]], "relaxed_in": "r²SCAN", "before_relaxation": {"source": "a calculated one from the Open Quantum Materials Database", "space_group": "P2/m", "cell": {"a": 4.991, "b": 2.92, "c": 5.834, "beta": 98.21}, "sites": [["Ni", "1a", 0, 0, 0], ["Ni", "1h", 0.5, 0.5, 0.5], ["As", "2m", 0.1971, 0, 0.6471], ["F", "2n", 0.2535, 0.5, 0.1334]]}}, "values": {"formation_energy_eV_per_atom": -1.053, "energy_above_hull_meV_per_atom": 214, "cohesive_energy_eV_per_atom": 3.85, "band_gap_eV": 0.0, "states_at_fermi_level_per_eV_per_atom": 0.07, "unenhanced_sommerfeld_coefficient_mJ_per_K2_per_mol_of_atoms": 0.15, "density_g_per_cm3": 5.92, "volume_Å3_per_atom": 14.27, "magnetic_order": "antiferromagnetic", "kind_of_order_is_decided_in_this_method": true, "net_moment_μB_per_formula_unit": 0.0, "dimensions_of_bonding": 3, "is_polar": false, "nearest_neighbours_Å": {"Ni–F": 2.01, "As–As": 2.41}, "neighbours": {"Ni1": "4 F at 2.01 Å and 2 As at 2.51 Å [NiF₄As₂ octahedron, angles 87 to 93°]", "Ni2": "2 F at 2.13 Å (180° apart) and 4 As at 2.43 Å [NiF₂As₄ octahedron, angles 74 to 106°]", "As": "1 As at 2.41 Å and 3 Ni (2 at 2.43 and 1 at 2.51 Å)", "F": "3 Ni (2 at 2.01 and 1 at 2.13 Å)"}, "shortest_distances_of_other_pairs_Å": {"Ni–Ni": 2.92}, "lowest_mixture_of_other_formulas": [{"formula": "NiAs2", "space_group": "Pnnm", "share_of_atoms": 0.5, "formation_energy_eV_per_atom": -0.28, "structure_is_from": "the Materials Project"}, {"formula": "NiF2", "space_group": "P4_2/mnm", "share_of_atoms": 0.5, "formation_energy_eV_per_atom": -2.256, "structure_is_from": "the Materials Project"}], "energy_above_that_mixture_meV_per_atom": 214}, "notes_on_the_results": {"notes": ["DFT reaches this structure both by itself and after a learned potential has taken the relaxation's first steps. No distortion of lower symmetry was looked for, except any that an order of spins or orbitals brings, so the crystal may be unstable against one.", "Through its 2 As and 4 F, Ni1 shares edges with 2 Ni, and corners with 8 Ni (Ni–F/As–Ni 128 to 136°). Through its 4 As and 2 F, Ni2 shares edges with 2 Ni, and corners with 8 Ni (Ni–F/As–Ni 128 to 136°).", "The formation energy is relative to ferromagnetic fcc Ni, black As (not its usual form) and F₂ molecules.", "Its electrons could fill whole bands, but these overlap the next by at least 1.99 eV."]}, "run_times": {"relaxation_and_ground_state": ["The learned potential PET-OMat, first guess at the structure, which DFT may not use (6 atoms): 10 s on 4 vCPUs (AMD EPYC).", "r²SCAN single point, 9 runs (6 atoms): from 10 s (540 k-points, light settings) to 41 s (560 k-points, spin-polarised, light settings) on 4 vCPUs (Intel Xeon), summing to 4.2 min.", "r²SCAN single point, 14 runs (spin-polarised): from 5 s (12 atoms, 270 k-points, light settings) to 54 s (24 atoms, 168 k-points, light settings) on 16 vCPUs, summing to 3.8 min.", "r²SCAN relaxation, 8 runs (spin-polarised): from 7 s (6 atoms, 168 k-points, 2 steps) to 35 s (6 atoms, 1,008 k-points, 4 steps) on 16 vCPUs, summing to 2.0 min.", "r²SCAN single point with band energies (12 atoms, 504 k-points, bands at 360 k-points, spin-polarised): 37 s on 16 vCPUs (Intel Xeon).", "Together these used 2.0 vCPU-hours."]}}